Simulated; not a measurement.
{"formula": "AgPdF3", "space_group": "P2_1/m", "property": "relaxed structure and formation energy", "method": {"name": "r²SCAN", "program": "dft", "known_error": "On oxides and halides in our tests, it missed measured formation enthalpies by 0.07 eV per atom and volumes by 1% on average. Its competing phases and elements may have used any of our builds. Put on one zero, their energies agreed within 0.13 meV per atom in nine of ten, but about one magnetic run in fifty ended in another state."}, "notes": ["The hull is built from a list of measured and predicted phases of these elements, in the same method. Most of those were relaxed by a learned potential and then loosely by DFT, which in a few left the potential's cell as it was.", "In our tests the cohesive energies of 22 transition metals missed by 0.4 eV per atom on average, and a compound carries its elements' errors in proportion.", "A label such as F1 counts that element's sites, in the structure's order.", "The formation energy is relative to fcc Ag, fcc Pd (ferromagnetic in r²SCAN, unlike the real metal; the moments lower that metal by about 10 meV per Pd atom) and F₂ molecules.", "r²SCAN puts Cu's and Ag's filled d levels too high, so such a compound's gap is typically 1 to 2 eV too narrow, and can close."], "caution": "Some of these results are doubtful; see the notes after them.", "values": {"formation_energy_eV_per_atom": -1.318, "energy_above_hull_meV_per_atom": 7, "cohesive_energy_eV_per_atom": 3.24, "band_gap_eV": 0.67, "gap_is_direct": false, "least_direct_gap_eV": 0.76, "density_g_per_cm3": 6.39, "volume_Å3_per_atom": 14.1, "magnetic_order": "none", "dimensions_of_bonding": 3, "is_polar": false, "nearest_neighbours_Å": {"Pd–F": 1.96, "Ag–F": 2.37}, "neighbours": {"Ag": "5 F (2 at 2.37, 2 at 2.40 and 1 at 2.74 Å) and 2 Pd at 2.88 Å [3 more F at 3.12 Å]", "Pd": "4 F (2 at 1.96 and 2 at 1.99 Å) and 2 Ag at 2.88 Å [PdF₄ square]", "F1": "2 Pd at 1.99 Å (115° apart) and 1 Ag at 2.74 Å", "F2": "1 Pd at 1.96 Å and 2 Ag at 2.37 and 2.40 Å"}, "shortest_distances_of_other_pairs_Å": {"Pd–Pd": 3.37, "Ag–Ag": 3.71}, "lowest_mixture_of_other_formulas": [{"formula": "Ag2PdF4", "space_group": "P2_1/c", "share_of_atoms": 0.7, "formation_energy_eV_per_atom": -1.288, "structure_is_by_analogy": true}, {"formula": "PdF2", "space_group": "Pa-3", "share_of_atoms": 0.3, "formation_energy_eV_per_atom": -1.412, "structure_is_from": "the Materials Project"}], "energy_above_that_mixture_meV_per_atom": 7}, "structure": {"cell": {"a": 4.33, "b": 6.733, "c": 4.87, "beta": 96.83}, "sites": [["Ag", "2e", 0.3366, 0.25, 0.413], ["Pd", "2a", 0, 0, 0], ["F", "2e", 0.8316, 0.25, 0.8203], ["F", "4f", 0.2878, 0.5182, 0.7202]], "relaxed_in": "r²SCAN", "before_relaxation": {"source": "a calculated one from the Alexandria database", "space_group": "P2_1/m", "cell": {"a": 4.143, "b": 6.738, "c": 5.473, "beta": 90.23}, "sites": [["Ag", "2e", 0.2938, 0.25, 0.3938], ["Pd", "2a", 0, 0, 0], ["F", "2e", 0.7937, 0.25, 0.8722], ["F", "4f", 0.2635, 0.5166, 0.697]]}}, "notes_on_the_results": {"notes": ["DFT reaches this structure both by itself and after a learned potential has taken the relaxation's first steps. No distortion of lower symmetry was looked for, except any that an order of spins or orbitals brings, so the crystal may be unstable against one.", "With a gap as narrow as this crystal's, r²SCAN can put the wrong valley lowest, as it does in Ge.", "Through its 5 F, Ag shares edges with 2 Ag, and corners with 6 Pd. Through its 4 F, Pd shares corners with 6 Ag and 2 Pd (Pd–F–Pd 115°).", "The PdF₂ in the mixture lies 2 meV per atom below its usual form, which is in space group P4_2/mnm (COD 2310524).", "Another structure of this formula, one built by analogy in space group Cmcm, lies 6 meV per atom above the crystal.", "No lower state came from starting with parallel or opposed spins.", "The band gap is indirect, from the zone-boundary point k = (0.5, 0, 0) to the zone-boundary point k = (0.5, 0, −0.5). The least direct gap lies at the zone-boundary point k = (0.5, 0, −0.5). Here k is in the reciprocal axes of the conventional cell."]}, "run_times": {"relaxation_and_ground_state": ["The learned potential PET-MAD, first guess at the structure, which DFT may not use (10 atoms): 21 s on 4 vCPUs (AMD EPYC).", "r²SCAN single point, 7 runs (10 atoms): from 6 s (90 k-points, light settings) to 18 s (252 k-points) on 4 vCPUs (AMD EPYC), summing to 94 s.", "r²SCAN relaxation, 2 runs (10 atoms, 126 k-points): 6 s (2 steps) and 12 s (9 steps) on 16 vCPUs (AMD EPYC).", "r²SCAN relaxation, 2 runs (10 atoms, 72 k-points): 9 s (2 steps) and 24 s (10 steps) on 4 vCPUs (AMD EPYC).", "r²SCAN single point with band energies (10 atoms, 168 k-points, bands at 261 k-points): 10 s on 16 vCPUs (AMD EPYC).", "r²SCAN single point with band energies, 2 runs (10 atoms, 168 k-points): 13 s (bands at 47 k-points) and 13 s (bands at 20 k-points) on 4 vCPUs (AMD EPYC).", "Together these used 19 vCPU-minutes."]}}